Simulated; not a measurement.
{"formula": "Fe3Sn", "space_group": "P6_3/mmc", "property": "dilute substitutional solute", "of": {"solute": "Co"}, "method": {"name": "r²SCAN supercell, relaxed in a fixed cell and corrected for its strain", "program": "dft", "known_error": "In pure non-magnetic metals, plain r²SCAN missed 22 measured heats of solution by 0.13 eV on average and up to 0.5, 32 changes of volume by 0.6 Å³ and up to 3.8, with transition metals' the worst, and 18 bindings with a vacancy by 0.07 eV and up to 0.2, and all three heats at saturation were 0.3 to 0.7 eV too high; no compound was checked; no magnet was checked in this functional."}, "notes": ["One atom of Co took the place of one of Fe or Sn in a ferromagnetic supercell of 48 atoms that repeats every 9.5 Å, and the atoms were relaxed in the fixed cell. Each of two unlike sites was calculated.", "The values leave out spin–orbit coupling.", "The remaining notes are on the crystal's structure and ground state.", "r²SCAN puts the magnetic metals Cr, Fe and Co too low in energy beside many of their compounds, so one that has been made can seem unstable, most of all where that element is among its competing phases. r²SCAN puts grey tin, the reference for Sn, about 0.1 eV per atom too far below white tin, the metal (against the real difference in Mehl et al., arXiv:2010.07168). So a metal's formation energy can be about 0.1 eV too high for each Sn atom, as our fit to measured intermetallics also finds, with a wide scatter. That changes its energy above the hull only where elemental Sn is a competing phase.", "r²SCAN can give a metal moments that are too large, or that the real one lacks, and can choose the wrong order."], "caution": "Some of these results are doubtful; see the notes after them.", "structure": {"cell": {"a": 5.484, "c": 4.351}, "sites": [["Fe", "6h", 0.8493, 0.6986, 0.25], ["Sn", "2c", "1/3", "2/3", 0.25]], "relaxed_in": "r²SCAN", "starting_structure": "a measured one from the Crystallography Open Database"}, "values": {"replaces": "Fe", "heat_of_solution_from_its_element_eV": 0.01, "chemical_potential_of_the_replaced_atom_for_that_heat_from_its_element_eV": 0.0, "heat_of_solution_at_saturation_eV": 0.55, "change_of_volume_Å3_per_solute_atom": -0.8, "solute_moment_μB": 1.9}, "ground_state": {"method": "r²SCAN", "program": "dft", "energy_above_hull_meV_per_atom": 64, "magnetic_order": "ferromagnetic"}, "notes_on_the_results": {"notes": ["Its heat of solution on Fe is 0.01 eV, counted from ferromagnetic fcc Co (space group Fm-3m, lower in r²SCAN than its usual form). By these energies the host lies above a mixture of other phases, and so can't grow in equilibrium. The conditions that those would set stand in for its growth, with a chemical potential, counted from the element at 0 K, of 0.00 eV for Fe. The heat would be 0.82 eV on Sn. At saturation the heat on Fe is 0.55 eV, with chemical potentials, counted from the elements at 0 K, of −0.54 eV for Co and 0.00 eV for Fe, in equilibrium with elemental Fe and solid Fe₄Co from Alexandria. That heat depends on how stable solid Fe₄Co really is, for which only a predicted structure was used. The higher the heat at saturation, the less dissolves. The host lies 64 meV per atom above its competing phases of other formulas, and is taken as level with them for the chemical potentials, which is a convention: setting them by the host and some of those phases could move a heat by many times that much. r²SCAN puts the magnetic metal Co too low in energy beside many of its compounds, so a heat that is counted from it may be some tenths of an eV too high, above all where the solute loses its moment.", "With the Co on Fe, relaxing moves the nearest atoms: 6 Fe by 0.02 Å inwards; 4 Sn by under 0.01 Å. The Co ends 0.04 Å off the site, and as nearest neighbours has 8 Fe at 2.48 to 2.96 Å and 4 Sn at 2.75 Å. By the cell's stress and the host's bulk modulus, each atom of Co would shrink the crystal by 0.8 Å³, or 5% of a mean atom's volume. The Co has a moment of 1.87 μB, along the host's. It changes the crystal's net moment by −0.63 μB.", "On Sn the Co would change the volume by −7.2 Å³, has a moment of 2.06 μB along the host's, and has 12 Fe at 2.38 to 2.84 Å.", "No site between the atoms was calculated. Each cell was relaxed again after the Co had been pushed 0.3 Å off its place, so that no symmetry could hold it. That lowered the cell's energy by 0.09 eV for the lone Co on Sn, and the results above are for that form. A lower form may still have been missed. Zero-point motion and the entropy of vibrations are left out."]}, "run_times": {"this_property": ["Choice of a supercell: 3 s on 16 vCPUs (Intel Xeon).", "r²SCAN single point (8 atoms, 1,296 k-points, spin-polarised): 47 s on 4 vCPUs (AMD EPYC).", "r²SCAN single point, 2 runs (8 atoms, 1,296 k-points, spin-polarised): 48 to 52 s each on 4 vCPUs (AMD EPYC).", "r²SCAN single point, 9 runs (48 atoms, spin-polarised): from 43 s (25 k-points) to 9.5 min (6×6×6 k-mesh) on 16 vCPUs (AMD EPYC), summing to 27 min.", "r²SCAN relaxation in a fixed cell, 7 runs (48 atoms, 25 k-points, spin-polarised): from 61 s (5 steps) to 5.6 min (9 steps) on 16 vCPUs (AMD EPYC), summing to 18 min.", "Together these used 12 vCPU-hours.", "Its runs, timed or not, include those on the perfect crystal, but not any shared ones behind its elements' energies and its competing phases."]}}